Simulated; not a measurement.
{"formula": "CeHf3O8", "space_group": "P-1", "property": "phonon spectrum", "method": {"name": "harmonic phonons by finite displacements in r²SCAN", "program": "The DFT code for the forces and phonopy 4.13 for the interpolation, with our own scripts for the force constants and sums", "known_error": "In our tests of r²SCAN on insulators without moments, the highest optical frequency at Γ, without any longitudinal shift, was typically 1.3% from the measured one (91 crystals) and the entropy at 298 K 1.2% (62), with nine in ten within about 6 and 4%, but one soft polar mode was 30% too low."}, "notes": ["The force constants are from frozen waves at 12 distinct wavevectors, on a superlattice that is at least 10 Å across.", "The LO–TO splitting is from Born charges and ε∞ found by perturbation theory with r²SCAN.", "The optical frequencies at Γ are without the shift of the longitudinal modes.", "The sums over the modes are given whether or not the crystal survives to each temperature, and leave out anharmonicity and thermal expansion.", "An instability between the calculated wavevectors could be missed, as could a weak one to a uniform strain.", "The Debye temperature is that of a Debye spectrum with the same mean frequency, and can lie far from the usual one, which rests on the sound waves.", "The dispersion's lines are in the reciprocal axes of the conventional cell, and run from Γ up to the wave that doubles the primitive cell. A point with * is interpolated, which is least sure for the lowest branches, and can make a real mode imaginary. At ζ = 0 the longitudinal modes have their shift for that direction.", "Wavevectors q are in the reciprocal axes of the conventional cell.", "The values leave out spin–orbit coupling.", "The remaining notes are on the crystal's structure and ground state.", "The gap in r²SCAN is typically 20 to 30% too narrow, by our tests."], "values": {"has_imaginary_modes": false, "highest_frequency_cm-1": 743, "optical_frequencies_at_gamma_cm-1": [70, 71, 82, 86, 92, 94, 114, 119, 125, 130, 148, 148, 151, 154, 158, 172, 178, 181, 183, 204, 221, 221, 223, 234, 236, 251, 252, 265, 266, 269, 284, 290, 300, 304, 304, 322, 330, 336, 344, 368, 368, 388, 393, 399, 434, 442, 450, 462, 475, 481, 487, 499, 510, 524, 528, 531, 535, 547, 560, 566, 593, 614, 632, 675, 677, 700, 716, 722, 733], "highest_longitudinal_frequency_at_gamma_cm-1": 742, "frequencies_at_zone_boundary_cm-1": {"q = (0, 0, 1/2)": [41, 43, 47, 49, 65, 72, 99, 102, 103, 109, 119, 130, 131, 138, 144, 148, 153, 160, 163, 171, 177, 197, 210, 212, 234, 237, 240, 245, 248, 262, 262, 263, 272, 281, 290, 307, 310, 313, 329, 341, 342, 342, 360, 362, 383, 393, 420, 438, 446, 470, 470, 485, 494, 496, 510, 516, 521, 526, 546, 552, 561, 570, 570, 592, 656, 667, 677, 700, 702, 710, 724, 733], "q = (1/2, 0, 0)": [51, 57, 76, 86, 88, 90, 100, 102, 110, 122, 122, 126, 130, 140, 154, 155, 166, 178, 184, 186, 195, 202, 203, 208, 214, 229, 232, 238, 239, 243, 260, 278, 286, 293, 296, 303, 327, 330, 331, 353, 355, 363, 381, 393, 400, 408, 429, 430, 432, 469, 477, 482, 485, 492, 502, 509, 522, 527, 536, 539, 547, 552, 563, 590, 611, 649, 674, 682, 696, 706, 736, 739], "q = (0, 1/2, 0)": [53, 64, 74, 91, 95, 100, 108, 115, 115, 118, 120, 125, 155, 159, 161, 169, 170, 173, 178, 179, 192, 192, 201, 207, 220, 223, 226, 240, 249, 250, 258, 273, 279, 298, 305, 331, 347, 355, 357, 367, 374, 376, 386, 394, 403, 427, 429, 434, 435, 442, 448, 472, 481, 487, 488, 493, 515, 536, 540, 547, 561, 567, 590, 608, 620, 635, 651, 676, 699, 708, 712, 721], "q = (1/2, 0, 1/2)": [54, 64, 74, 81, 93, 95, 100, 108, 108, 113, 121, 122, 139, 142, 144, 144, 171, 185, 188, 190, 195, 201, 204, 210, 215, 227, 234, 238, 244, 246, 257, 267, 290, 290, 308, 318, 320, 331, 340, 348, 351, 369, 370, 382, 401, 410, 416, 423, 433, 452, 477, 479, 493, 499, 513, 515, 519, 531, 534, 541, 544, 552, 568, 588, 629, 635, 665, 675, 709, 715, 731, 733], "q = (0, 1/2, 1/2)": [56, 69, 84, 85, 94, 103, 109, 109, 116, 120, 126, 129, 150, 156, 165, 166, 170, 174, 179, 180, 194, 196, 202, 203, 221, 222, 234, 235, 244, 245, 261, 272, 282, 300, 319, 337, 347, 351, 353, 369, 373, 376, 382, 400, 402, 412, 415, 428, 442, 443, 451, 473, 479, 492, 496, 496, 515, 533, 547, 548, 560, 568, 568, 580, 644, 648, 654, 674, 699, 709, 713, 717], "q = (1/2, 1/2, 0)": [75, 83, 87, 91, 95, 105, 106, 107, 110, 115, 123, 129, 137, 142, 152, 154, 167, 181, 189, 194, 204, 212, 212, 220, 226, 228, 247, 256, 261, 269, 275, 289, 301, 307, 324, 339, 340, 354, 356, 379, 386, 394, 403, 408, 414, 426, 429, 439, 454, 456, 461, 476, 478, 483, 487, 502, 503, 513, 513, 524, 530, 531, 562, 583, 625, 636, 658, 677, 689, 698, 729, 737], "q = (1/2, 1/2, 1/2)": [81, 82, 91, 93, 102, 102, 108, 108, 118, 118, 130, 133, 134, 136, 137, 138, 178, 183, 186, 195, 201, 208, 219, 219, 228, 232, 249, 254, 264, 265, 284, 286, 305, 318, 324, 341, 347, 351, 354, 379, 379, 388, 398, 400, 411, 424, 430, 430, 450, 459, 466, 471, 477, 483, 494, 500, 504, 514, 515, 521, 544, 546, 551, 574, 629, 638, 658, 658, 701, 720, 721, 726]}, "dispersion_cm-1": {"(ζ, 0, 0)": {"ζ = 0": [0, 0, 0, 71, 71, 82, 86, 92, 105, 114, 119, 125, 130, 148, 151, 153, 155, 159, 174, 178, 181, 188, 206, 221, 222, 223, 236, 236, 252, 256, 265, 266, 270, 284, 290, 303, 304, 322, 325, 336, 343, 363, 368, 375, 388, 399, 415, 442, 448, 462, 475, 481, 487, 499, 509, 522, 528, 531, 533, 547, 560, 565, 593, 604, 614, 633, 675, 689, 716, 722, 733, 739], "ζ = 1/4": [31, 49, 71, 76, 81, 91, 98, 103, 108, 115, 121, 124, 130, 138, 139, 149, 153, 162, 175, 187, 195, 197, 203, 217, 223, 230, 234, 242, 249, 250, 259, 270, 282, 290, 294, 302, 302, 325, 331, 354, 359, 361, 364, 380, 384, 407, 415, 437, 448, 464, 476, 483, 489, 495, 507, 519, 526, 528, 537, 541, 558, 562, 565, 598, 612, 645, 675, 686, 706, 712, 734, 739], "ζ = 1/2": [51, 57, 76, 86, 88, 90, 100, 102, 110, 122, 122, 126, 130, 140, 154, 155, 166, 178, 184, 186, 195, 202, 203, 208, 214, 229, 232, 238, 239, 243, 260, 278, 286, 293, 296, 303, 327, 330, 331, 353, 355, 363, 381, 393, 400, 408, 429, 430, 432, 469, 477, 482, 485, 492, 502, 509, 522, 527, 536, 539, 547, 552, 563, 590, 611, 649, 674, 682, 696, 706, 736, 739]}, "(0, ζ, 0)": {"ζ = 0": [0, 0, 0, 70, 71, 83, 86, 92, 94, 114, 120, 125, 130, 148, 148, 151, 155, 158, 172, 178, 181, 183, 204, 221, 221, 223, 234, 236, 251, 252, 266, 269, 284, 286, 290, 303, 304, 316, 322, 330, 336, 364, 368, 388, 392, 399, 431, 442, 450, 462, 475, 477, 487, 499, 507, 524, 528, 531, 533, 547, 560, 565, 593, 614, 619, 637, 675, 678, 700, 716, 722, 733], "ζ = 1/4*": [36, 39, 73, 79, 89, 94, 96, 104, 111, 115, 121, 133, 136, 145, 149, 157, 161, 167, 173, 181, 182, 193, 208, 213, 218, 227, 236, 244, 249, 258, 261, 268, 277, 294, 304, 315, 322, 332, 340, 346, 354, 367, 375, 384, 394, 404, 428, 439, 441, 458, 466, 479, 485, 492, 501, 512, 520, 533, 536, 547, 560, 568, 593, 609, 622, 636, 662, 678, 698, 709, 718, 728], "ζ = 1/2": [53, 64, 74, 91, 95, 100, 108, 115, 115, 118, 120, 125, 155, 159, 161, 169, 170, 173, 178, 179, 192, 192, 201, 207, 220, 223, 226, 240, 249, 250, 258, 273, 279, 298, 305, 331, 347, 355, 357, 367, 374, 376, 386, 394, 403, 427, 429, 434, 435, 442, 448, 472, 481, 487, 488, 493, 515, 536, 540, 547, 561, 567, 590, 608, 620, 635, 651, 676, 699, 708, 712, 721]}, "(0, 0, ζ)": {"ζ = 0": [0, 0, 0, 70, 71, 82, 86, 92, 100, 114, 119, 125, 130, 148, 151, 152, 155, 161, 172, 178, 181, 184, 204, 221, 223, 233, 235, 240, 252, 255, 266, 266, 270, 284, 290, 301, 304, 322, 328, 336, 336, 346, 368, 369, 388, 399, 431, 442, 444, 462, 475, 475, 487, 499, 508, 511, 525, 528, 531, 547, 560, 562, 593, 614, 632, 675, 676, 698, 701, 716, 722, 733], "ζ = 1/4*": [22, 25, 40, 61, 68, 78, 86, 98, 101, 114, 119, 126, 136, 144, 145, 152, 155, 158, 165, 173, 181, 191, 203, 219, 231, 236, 237, 242, 250, 257, 263, 266, 271, 283, 290, 302, 308, 319, 328, 337, 338, 344, 363, 369, 385, 396, 423, 440, 445, 467, 472, 486, 488, 497, 510, 514, 520, 527, 541, 548, 556, 566, 587, 600, 646, 672, 677, 699, 702, 713, 724, 733], "ζ = 1/2": [41, 43, 47, 49, 65, 72, 99, 102, 103, 109, 119, 130, 131, 138, 144, 148, 153, 160, 163, 171, 177, 197, 210, 212, 234, 237, 240, 245, 248, 262, 262, 263, 272, 281, 290, 307, 310, 313, 329, 341, 342, 342, 360, 362, 383, 393, 420, 438, 446, 470, 470, 485, 494, 496, 510, 516, 521, 526, 546, 552, 561, 570, 570, 592, 656, 667, 677, 700, 702, 710, 724, 733]}}, "density_of_states": {"bin_width_cm-1": 40, "percent_of_modes": [0, 4, 10, 9, 7, 8, 7, 5, 6, 7, 5, 5, 7, 7, 3, 2, 4, 4, 2]}, "mean_frequency_cm-1": 343, "mean_frequency_by_element_cm-1": {"Ce": 177, "Hf": 156, "O": 433}, "debye_temperature_of_the_mean_frequency_K": 657, "widest_gap_cm-1": 0, "zero_point_energy_meV_per_atom": 63.7, "vibrational_free_energy_meV_per_atom": {"50 K": 64, "100 K": 62, "200 K": 52, "298 K": 35, "600 K": -55, "1000 K": -230}, "vibrational_entropy_J_per_K_mol_atoms": {"50 K": 1.5, "100 K": 5.3, "200 K": 13.4, "298 K": 20.4, "600 K": 35.6, "1000 K": 47.8}, "isochoric_heat_capacity_J_per_K_mol_atoms": {"50 K": 3.2, "100 K": 8.2, "200 K": 15.5, "298 K": 19.4, "600 K": 23.2, "1000 K": 24.3}, "isochoric_specific_heat_at_298_K_J_per_g_K": 0.29, "mean_on_site_force_constant_N_per_m": {"Ce": 329, "Hf": 337, "O": 202}, "rms_displacement_along_one_axis_at_298_K_Å": {"Ce": 0.061, "Hf": 0.06, "O": 0.08}, "rms_displacement_along_one_axis_at_0_K_Å": {"Ce": 0.03, "Hf": 0.028, "O": 0.055}, "rms_displacement_by_axis_at_298_K_Å": {"Ce": {"a": 0.062, "b": 0.063, "c": 0.06}, "Hf": {"a": 0.06, "b": 0.061, "c": 0.059}, "O": {"a": 0.078, "b": 0.082, "c": 0.081}}}, "structure": {"cell": {"a": 5.239, "b": 5.429, "c": 10.404, "alpha": 89.47, "beta": 88.98, "gamma": 82.34}, "sites": [["Ce", "2i", 0.2369, 0.2131, 0.2633], ["Hf", "2i", 0.2225, 0.7101, 0.4822], ["Hf", "2i", 0.2289, 0.2222, 0.7698], ["Hf", "2i", 0.2333, 0.7095, 0.9865], ["O", "2i", 0.0119, 0.4838, 0.1216], ["O", "2i", 0.0455, 0.9601, 0.1212], ["O", "2i", 0.0505, 0.465, 0.6238], ["O", "2i", 0.065, 0.9808, 0.6203], ["O", "2i", 0.4281, 0.9067, 0.8629], ["O", "2i", 0.4434, 0.8539, 0.3464], ["O", "2i", 0.4483, 0.3687, 0.4094], ["O", "2i", 0.4683, 0.3985, 0.8906]], "relaxed_in": "r²SCAN", "starting_structure": "an ordered model of a disordered alloy, made by putting other elements into a structure from the Materials Project or the Crystallography Open Database and relaxing it with the learned potential PET-OMat"}, "ground_state": {"method": "r²SCAN", "program": "dft", "energy_above_hull_meV_per_atom": 62, "magnetic_order": "none"}, "notes_on_the_results": {"notes": ["The zone's boundary is listed only where a wave doubles the cell. The softest mode there has 58% of its kinetic energy on Hf, 23% on Ce and 19% on O, and moves the atoms mostly along b.", "The spectrum has no gap wider than 6 cm⁻¹."]}, "run_times": {"this_property": ["r²SCAN single point, 478 runs: from 26 s (24 atoms, 96 k-points) to 21 min (96 atoms, 24 k-points) on 16 vCPUs, summing to 32 h.", "r²SCAN DFPT permittivity and Born charges with their ground state (24 atoms, 50 k-points, 72-point k-mesh for the field's response in a reduced basis): 4.8 min on 16 vCPUs (AMD EPYC).", "phonopy, phonon spectrum and thermal properties from given force constants (24 atoms): 9 s on 4 vCPUs (AMD EPYC).", "phonopy, phonon density of states from given force constants (24 atoms): 5 s on 4 vCPUs (AMD EPYC).", "phonopy, phonon dispersion from given force constants (24 atoms): 2 s on 4 vCPUs (AMD EPYC).", "Together these used 516 vCPU-hours."]}}